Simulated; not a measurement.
{"formula": "Sr2Ta5O9", "space_group": "P4/mmm", "property": "Bader charges", "method": {"name": "r²SCAN, with Bader's analysis of the density", "program": "our DFT code", "known_error": "In our tests on over 100 crystals, our DFT code's and VASP's mean charges of an element differed by 0.01 e in the median, and by about 0.3 e at most, in perchlorates, where our DFT code's match a calculation with all the electrons."}, "notes": ["Sites are numbered by element in the order of the structure's list, and are given only where an element's atoms differ by 0.05 e or more.", "A Bader charge is not an oxidation state: in a salt it's usually smaller, and in an alloy it also counts how the atoms share the space.", "Our own script averages the atoms' charges, and gives any maximum of the density on a bond between two like atoms of a non-metal or metalloid to those atoms.", "Electrons between the atoms, as in an electride, count as an atom's unless the density has a maximum there.", "The values leave out spin–orbit coupling."], "values": {"mean_charges_e": {"Sr": 1.65, "Ta": 1.81, "O": -1.37}, "charges_of_unlike_sites_e": {"Ta1": 2.79, "Ta2": 1.27, "Ta3": 1.86}, "mean_basin_volumes_Å3": {"Sr": 16.8, "Ta": 11.8, "O": 12.6}}, "structure": {"cell": {"a": 4.143, "c": 12.004}, "sites": [["Sr", "2g", 0, 0, 0.1714], ["Ta", "1c", 0.5, 0.5, 0], ["Ta", "2e", 0, 0.5, 0.5], ["Ta", "2h", 0.5, 0.5, 0.3366], ["O", "1b", 0, 0, 0.5], ["O", "2f", 0, 0.5, 0], ["O", "2h", 0.5, 0.5, 0.1617], ["O", "4i", 0, 0.5, 0.321]], "relaxed_in": "r²SCAN", "starting_structure": "a calculated one from the Open Quantum Materials Database"}, "ground_state": {"method": "r²SCAN", "program": "our DFT code", "energy_above_hull_meV_per_atom": 48, "magnetic_order": "none"}, "run_times": {"this_property": ["Our DFT code, r²SCAN single point with Bader charges (16 atoms, 432 k-points): 37 s on 4 vCPUs (AMD EPYC)."]}}